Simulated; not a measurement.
{"formula": "Sc", "space_group": "R-3m", "property": "magnetic ground state among collinear orders", "method": {"name": "r²SCAN", "program": "dft", "known_error": "On metals with no moment on V to Ni or in an f shell in our tests, it told rightly whether a magnet has a net moment or is an antiferromagnet in 4 of 7, gave moments to 7 of 18 that have no magnetic order, and made weak magnets' moments several times too large. Its competing phases and elements may have used any of our builds. Put on one zero, their energies agreed within 0.13 meV per atom in nine of ten, but about one magnetic run in fifty ended in another state."}, "notes": ["The moments are spins alone, and a site's is that within a sphere whose radius is about 0.4 of its atom's shortest bond.", "A label such as Sc1 counts that element's sites, in the structure's order.", "r²SCAN can give a metal moments that are too large, or that the real one lacks, and can choose the wrong order."], "caution": "Some of these results are doubtful; see the notes after them.", "structure": {"cell": {"a": 3.279, "c": 24.117}, "sites": [["Sc", "3a", 0, 0, 0], ["Sc", "6c", 0, 0, 0.2224]], "relaxed_in": "r²SCAN", "starting_structure": "a calculated one from the Open Quantum Materials Database"}, "values": {"magnetic_order": "antiferromagnetic", "kind_of_order_is_decided_in_this_method": true, "net_moment_μB_per_formula_unit": 0.0, "site_moments_μB": {"Sc1": [0.03, -0.03], "Sc2": [0.5, -0.5, 0.4, -0.4]}, "list_of_orders": [{"order": "the ground state's order (spins opposed in 1/6 of the Sc2–Sc2 pairs at 3.29 Å)", "energy_meV_per_magnetic_atom": -4.0}, {"order": "spins opposed in none of the Sc1–Sc2 pairs at 3.28 Å and 1/3 of the Sc2–Sc2 pairs at 3.29 Å (0.4 μB on Sc)", "energy_meV_per_magnetic_atom": -1.1}, {"order": "parallel spins (0.5 μB on Sc)", "energy_meV_per_magnetic_atom": 0}]}, "ground_state": {"method": "r²SCAN", "program": "dft", "energy_above_hull_meV_per_atom": 21}, "notes_on_the_results": {"notes": ["By their coarse meshes of k-points, the list's energies can be several meV off.", "Another structure of this formula, a measured one (COD 9011704) in space group P6_3/mmc, lies 21 meV per atom below the crystal.", "Spins are opposed in 1/6 of the Sc2–Sc2 pairs at 3.28 Å and in half at 4.64 Å.", "This is the lowest state found from eight collinear starts. The list's distances and energies, per magnetic atom, are from rougher runs with fewer k-points, on the structure relaxed from parallel spins. With the two compared states relaxed and with the full k-points, this state lies 4.7 meV per magnetic atom below parallel spins. The list leaves out further states, from +49 up. The atoms that count as magnetic here are 2/3 of the Sc.", "In its magnetic order, a distortion shifts atoms by up to 0.01 Å, which is averaged out in the structure that is given."]}}